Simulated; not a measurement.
{"formula": "Ti5NbAl4", "space_group": "P4/mmm", "property": "orbital make-up of the electronic states", "method": {"name": "r²SCAN, with Löwdin's projections of the states", "program": "our DFT code", "known_error": "In our tests on 61 crystals, our DFT code and VASP agreed within 0.05 eV on a centre and 1 point on a share nine times in ten, but another choice of orbitals often changes a share by 10 to 60% of itself, and typically moves a centre by 0.1 eV, or by 0.3 for an early metal's d and 0.7 for a metal's p."}, "notes": ["Our DFT code projects the states on free atoms' orbitals, made orthogonal by Löwdin's method, and our own script averages over energy, so counts and shares are approximate.", "A shell's centre is the mean energy of the middle 80% of its filled states, over all its element's atoms, and its marks are the means around their 10% and 90% points. Its count includes its share of the bonds, so a formally empty shell has one too.", "Energies are from the Fermi level, and states are counted down to −17 eV. A shell may have gaps between its marks, so its centre is a mean and needn't be a level. Weight in a distant band can pull a mark far out, and the centre too.", "Densities of states are of both spins, and are converged to about 5%, except beside narrow peaks and in dips. Those at the Fermi level are averaged over about 0.1 eV, so beside a steep edge they take in its tail.", "The rest of the states lies in shells that aren't named, such as most elements' outer s, or in no orbital, as between the atoms. Most metals' empty p shells aren't projected on, so their neighbours' counts and shares take in part of that weight.", "The remaining notes are on the crystal's structure and ground state.", "r²SCAN can give a metal moments that are too large, or that the real one lacks, and can choose the wrong order."], "values": {"filled_shells": {"Ti 3d": {"electrons_per_atom": 3.0, "centre_eV": -1.48, "lower_mark_eV": -3.9, "upper_mark_eV": -0.3}, "Nb 4d": {"electrons_per_atom": 4.5, "centre_eV": -1.4, "lower_mark_eV": -3.0, "upper_mark_eV": -0.4}, "Al 3p": {"electrons_per_atom": 2.4, "centre_eV": -2.95, "lower_mark_eV": -6.2, "upper_mark_eV": -0.9}}, "states_at_the_fermi_level_per_eV_per_atom": 0.61, "mean_states_per_eV_per_atom_in_ranges_from_the_fermi_level": {"−1.5 to 0 eV": 0.92, "−0.3 to 0 eV": 0.7, "0 to 0.3 eV": 0.66, "0 to 1.5 eV": 1.02}, "shares_at_the_fermi_level_percent": {"Ti 3d": 68, "Nb 4d": 14, "Al 3p": 11, "the rest": 6}, "states_at_the_fermi_level_per_eV_per_atom_of_its_element": {"Ti 3d": 0.83, "Nb 4d": 0.85, "Al 3p": 0.17}}, "structure": {"cell": {"a": 3.333, "c": 14.852}, "sites": [["Ti", "1a", 0, 0, 0], ["Ti", "2g", 0, 0, 0.1952], ["Ti", "2g", 0, 0, 0.398], ["Nb", "1d", 0.5, 0.5, 0.5], ["Al", "2h", 0.5, 0.5, 0.0976], ["Al", "2h", 0.5, 0.5, 0.2967]], "relaxed_in": "r²SCAN", "starting_structure": "a calculated one from the Alexandria database"}, "ground_state": {"method": "r²SCAN", "program": "our DFT code", "energy_above_hull_meV_per_atom": 92, "magnetic_order": "ferrimagnetic"}, "notes_on_the_results": {"notes": ["Within 1.5 eV of the Fermi level the density of states, per eV and atom and averaged over about 0.1 eV, is highest (1.32) at +1.35 eV. Within 1.5 eV of the Fermi level it is lowest (0.61) at the Fermi level."]}, "run_times": {"this_property": ["Our DFT code, r²SCAN single point with density of states (10 atoms, 363 k-points, 2,000-point k-mesh for the density of states, spin-polarised): 22 s on 16 vCPUs (AMD EPYC)."]}}